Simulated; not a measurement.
{"formula": "LaAg3S3", "space_group": "R-3", "property": "dielectric response", "method": {"name": "r²SCAN perturbation theory, at 0 K", "program": "dft", "known_error": "In our tests against measurements, in r²SCAN, electronic permittivities over 5, in transition metals' compounds, were typically 16% too high (12 crystals), and static ones under 20 in those compounds were 13% off (10, mostly measured at room temperature)."}, "notes": ["The indices and the reflectance, at normal incidence, hold well below the gap and above the vibrations, and the polarisability is by Clausius and Mossotti's relation. A single permittivity is a mean over directions, and the single index and the reflectance follow from the mean electronic permittivity. The principal indices are listed lowest first, and the birefringence is their spread.", "Tensors have x along a and y in the plane of a and b, and a Born tensor is that of the atom at its site's listed position, with a row for each direction of the field.", "The listed frequencies are harmonic, at Γ and transverse, with each degenerate set given once. Stability away from Γ wasn't calculated.", "The remaining notes are on the crystal's structure and ground state.", "r²SCAN puts Cu's and Ag's filled d levels too high, so such a compound's gap is typically 0.6 to 1.1 eV too narrow, and can close."], "caution": "Some of these results are doubtful; see the notes after them.", "structure": {"cell": {"a": 7.349, "c": 20.6}, "sites": [["Ag", "18f", 0.0022, 0.3215, 0.1234], ["La", "6c", 0, 0, 0.3337], ["S", "18f", 0.0016, 0.348, 0.9212]], "relaxed_in": "r²SCAN", "starting_structure": "a calculated one from the Alexandria database"}, "values": {"static_permittivity": 15.0, "electronic_permittivity": 6.97, "ionic_permittivity": 8.01, "refractive_index": 2.64, "principal_refractive_indices": [2.617, 2.617, 2.684], "birefringence": 0.067, "reflectance_below_the_gap": 0.203, "electronic_polarisability_Å3_per_formula_unit": 25.5, "static_permittivity_tensor": [[13.9, 0, 0], [0, 13.9, 0], [0, 0, 17.2]], "electronic_permittivity_tensor": [[6.85, 0, 0], [0, 6.85, 0], [0, 0, 7.21]], "born_charges_e": [{"site": "Ag", "mean": 1.06, "tensor": [[1.16, 0.08, 0.05], [0.07, 1.04, 0.09], [-0.03, 0.15, 0.99]]}, {"site": "La", "mean": 4.38, "tensor": [[4.16, -0.01, 0], [0.01, 4.16, 0], [0, 0, 4.81]]}, {"site": "S", "mean": -2.52, "tensor": [[-2.79, -0.44, 0.29], [-0.45, -2.18, -0.47], [0.39, -0.65, -2.6]]}], "infrared_active_frequencies_cm-1": [46, 54, 63, 66, 88, 111, 162, 174, 212, 217, 252, 288], "permittivity_that_each_adds": [0.13, 0.01, 0.01, 0.08, 0.15, 0.41, 2.25, 3.15, 1.1, 0.54, 0.19, 0.0], "other_optical_frequencies_cm-1": [40, 46, 55, 68, 77, 79, 86, 126, 179, 200, 224, 258, 258, 274], "highest_polar_longitudinal_frequency_cm-1": 289}, "ground_state": {"method": "r²SCAN", "program": "dft", "energy_above_hull_meV_per_atom": 37, "magnetic_order": "none"}, "notes_on_the_results": {"notes": ["The k-mesh may be coarse for the vibrations. It wasn't refined further, since a small error in their forces would change the static permittivity by under 4%.", "Of the 8.01 that the ions add to the mean permittivity, 3.15 comes from the vibration at 174 cm⁻¹ (kinetic energy 79% S and 12% La), 2.25 from that at 162 cm⁻¹ (68% S and 28% La) and 1.10 from that at 212 cm⁻¹ (91% S). The lowest vibration that adds 0.1 or more is at 46 cm⁻¹ (93% Ag), and adds 0.13. The polar vibrations' mean frequency, weighted by what each adds and taken over inverse squares, is 148 cm⁻¹.", "The lowest optical vibration's kinetic energy is 95% Ag, and the highest one's 98% S.", "The structure's symmetry forbids piezoelectricity."]}, "run_times": {"this_property": ["r²SCAN DFPT Γ-point phonons, permittivity and Born charges with their ground state (14 atoms, 4×4×4 k-mesh, further k-points of its own for the field's response): 1.9 min on 16 vCPUs (AMD EPYC)."]}}